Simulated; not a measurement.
{"series": "Ions by the loss of X from TeO2X2, in the gas", "what_changes": "the ligand X", "about": "These values are gathered from the members' own records, and the series may have further members that aren't given here. A pair of members is compared in the methods that have both. The methods disagree on it if two put it in opposite orders, each by more than any stated margin, and it's otherwise too close to tell if one is within that margin. Signs are counted likewise. A percentage is null where the mean size is within the margin. Agreement between methods doesn't show that they're right.", "quantities": [{"quantity": "the threshold at 0 K of dissociative attachment, with the electron on what is lost, in eV", "methods_and_checks": ["A threshold is the least energy that an electron has to bring for the parts at rest, with no barrier or resonance calculated, and a negative one means that the step gives out energy. Single points in PySCF, in a triple-zeta basis with diffuse functions (quadruple zeta for CCSD(T)), on ωB97X-D3(BJ) structures, with a shared spin–orbit shift and, unless the value is vertical, zero-point energy. A member may never have been made. Each ion has the lowest form that any start reached. Other isomers weren't searched for, and may lie lower. Thresholds of attachment aren't checked against measurements."], "members": [{"member": "e⁻ + TeO2F2 → TeO2F + F⁻ (X = F)", "note": "ωB97M-V is 0.36 eV from CCSD(T) for this value, so the main value is unsure.", "ωB97M-V": 0.0, "PBE0-D3(BJ)": 0.02, "r²SCAN-D4": 0.11, "B2GP-PLYP-D3(BJ)": 0.09, "CCSD(T)": 0.36}, {"member": "e⁻ + TeO2Cl2 → TeO2Cl + Cl⁻ (X = Cl)", "ωB97M-V": -1.39, "PBE0-D3(BJ)": -1.31, "r²SCAN-D4": -1.35, "B2GP-PLYP-D3(BJ)": -1.2, "CCSD(T)": -1.11}, {"member": "e⁻ + TeO2Br2 → TeO2Br + Br⁻ (X = Br)", "ωB97M-V": -1.61, "PBE0-D3(BJ)": -1.57, "r²SCAN-D4": -1.68, "B2GP-PLYP-D3(BJ)": -1.48, "CCSD(T)": -1.49}, {"member": "e⁻ + TeO2(OH)2 → TeO2(OH) + OH⁻ (X = OH, hydroxo)", "ωB97M-V": 0.96, "PBE0-D3(BJ)": 1.01, "r²SCAN-D4": 1.0, "B2GP-PLYP-D3(BJ)": 1.06, "CCSD(T)": 1.23}], "agreement": {"margin": 0.05, "all methods": {"on_each_member's_sign": {"agree": 3, "disagree": 0, "too_close_to_tell": 1}, "on_each_pair's_order": {"agree": 6, "disagree": 0}}, "PBE0-D3(BJ) against ωB97M-V": {"on_each_member's_sign": {"agree": 3, "disagree": 0, "too_close_to_tell": 1}, "on_each_pair's_order": {"agree": 6, "disagree": 0}, "mean_difference": 0.0475, "mean_absolute_difference_as_percent_of_the_mean_size": 4.8, "mean_absolute_difference_in_changes_between_members_as_percent_of_their_mean_size": 2.1}, "r²SCAN-D4 against ωB97M-V": {"on_each_member's_sign": {"agree": 3, "disagree": 0, "too_close_to_tell": 1}, "on_each_pair's_order": {"agree": 6, "disagree": 0}, "mean_difference": 0.03, "mean_absolute_difference_as_percent_of_the_mean_size": 6.6, "mean_absolute_difference_in_changes_between_members_as_percent_of_their_mean_size": 5.9}, "B2GP-PLYP-D3(BJ) against ωB97M-V": {"on_each_member's_sign": {"agree": 3, "disagree": 0, "too_close_to_tell": 1}, "on_each_pair's_order": {"agree": 6, "disagree": 0}, "mean_difference": 0.128, "mean_absolute_difference_as_percent_of_the_mean_size": 12.9, "mean_absolute_difference_in_changes_between_members_as_percent_of_their_mean_size": 3.6}, "CCSD(T) against ωB97M-V": {"on_each_member's_sign": {"agree": 3, "disagree": 0, "too_close_to_tell": 1}, "on_each_pair's_order": {"agree": 6, "disagree": 0}, "mean_difference": 0.257, "mean_absolute_difference_as_percent_of_the_mean_size": 26.0, "mean_absolute_difference_in_changes_between_members_as_percent_of_their_mean_size": 8.0}}}, {"quantity": "the threshold at 0 K of dissociative ionisation, in eV", "methods_and_checks": ["A threshold is the least energy that an electron has to bring for the parts at rest, with no barrier or resonance calculated, and a negative one means that the step gives out energy. Single points in PySCF, in a triple-zeta basis with diffuse functions (quadruple zeta for CCSD(T)), on ωB97X-D3(BJ) structures, with a shared spin–orbit shift and, unless the value is vertical, zero-point energy. A member may never have been made. Each ion has the lowest form that any start reached. Other isomers weren't searched for, and may lie lower. The check that follows covers only the members that are marked as within it. On 16 measured thresholds of dissociative ionisation (of halomethanes, three hydrides and three carbonyls), ωB97M-V is off by a mean of 0.25 eV (2.1%), which passes the limit of 3% that was set beforehand, as do its trends."], "members": [{"member": "e⁻ + TeO2F2 → TeO2F⁺ (rearranged) + F + 2 e⁻ (X = F)", "note": "TeO2F⁺ has 1 new O–O contact at a bonding distance (1.50 Å). So this value isn't comparable with an intact ion's. ωB97M-V is 0.35 eV from CCSD(T) for this value, so the main value is unsure.", "ωB97M-V": 13.24, "PBE0-D3(BJ)": 13.22, "r²SCAN-D4": 13.39, "B2GP-PLYP-D3(BJ)": 13.4, "CCSD(T)": 13.59}, {"member": "e⁻ + TeO2Cl2 → TeO2Cl⁺ (rearranged) + Cl + 2 e⁻ (X = Cl)", "note": "TeO2Cl⁺ has 1 new O–Cl contact at a bonding distance (1.69 Å). So this value isn't comparable with an intact ion's.", "ωB97M-V": 11.62, "PBE0-D3(BJ)": 11.78, "r²SCAN-D4": 11.81, "B2GP-PLYP-D3(BJ)": 11.53, "CCSD(T)": 11.74}, {"member": "e⁻ + TeO2Br2 → TeO2Br⁺ (rearranged) + Br + 2 e⁻ (X = Br)", "note": "TeO2Br⁺ has 1 new O–O contact at a bonding distance (1.49 Å). So this value isn't comparable with an intact ion's.", "ωB97M-V": 10.96, "PBE0-D3(BJ)": 11.16, "r²SCAN-D4": 11.25, "B2GP-PLYP-D3(BJ)": 11.24, "CCSD(T)": 11.25}, {"member": "e⁻ + TeO2(OH)2 → TeO2(OH)⁺ (rearranged) + OH + 2 e⁻ (X = OH, hydroxo)", "note": "TeO2(OH)⁺ has 1 new O–O contact at a bonding distance (1.50 Å). So this value isn't comparable with an intact ion's.", "ωB97M-V": 11.96, "PBE0-D3(BJ)": 11.95, "r²SCAN-D4": 11.98, "B2GP-PLYP-D3(BJ)": 12.12, "CCSD(T)": 12.29}], "agreement": {"margin": 0.05, "all methods": {"on_each_member's_sign": {"agree": 4, "disagree": 0}, "on_each_pair's_order": {"agree": 6, "disagree": 0}}, "PBE0-D3(BJ) against ωB97M-V": {"on_each_member's_sign": {"agree": 4, "disagree": 0}, "on_each_pair's_order": {"agree": 6, "disagree": 0}, "mean_difference": 0.0825, "mean_absolute_difference_as_percent_of_the_mean_size": 0.8, "mean_absolute_difference_in_changes_between_members_as_percent_of_their_mean_size": 11.6}, "r²SCAN-D4 against ωB97M-V": {"on_each_member's_sign": {"agree": 4, "disagree": 0}, "on_each_pair's_order": {"agree": 6, "disagree": 0}, "mean_difference": 0.163, "mean_absolute_difference_as_percent_of_the_mean_size": 1.4, "mean_absolute_difference_in_changes_between_members_as_percent_of_their_mean_size": 11.8}, "B2GP-PLYP-D3(BJ) against ωB97M-V": {"on_each_member's_sign": {"agree": 4, "disagree": 0}, "on_each_pair's_order": {"agree": 6, "disagree": 0}, "mean_difference": 0.127, "mean_absolute_difference_as_percent_of_the_mean_size": 1.4, "mean_absolute_difference_in_changes_between_members_as_percent_of_their_mean_size": 15.5}, "CCSD(T) against ωB97M-V": {"on_each_member's_sign": {"agree": 4, "disagree": 0}, "on_each_pair's_order": {"agree": 6, "disagree": 0}, "mean_difference": 0.272, "mean_absolute_difference_as_percent_of_the_mean_size": 2.3, "mean_absolute_difference_in_changes_between_members_as_percent_of_their_mean_size": 10.2}}}, {"quantity": "the threshold at 0 K of dissociative attachment, with the electron on what remains, in eV", "methods_and_checks": ["A threshold is the least energy that an electron has to bring for the parts at rest, with no barrier or resonance calculated, and a negative one means that the step gives out energy. Single points in PySCF, in a triple-zeta basis with diffuse functions (quadruple zeta for CCSD(T)), on ωB97X-D3(BJ) structures, with a shared spin–orbit shift and, unless the value is vertical, zero-point energy. A member may never have been made. Each ion has the lowest form that any start reached. Other isomers weren't searched for, and may lie lower. Thresholds of attachment aren't checked against measurements."], "members": [{"member": "e⁻ + TeO2F2 → TeO2F⁻ + F (X = F)", "ωB97M-V": -0.99, "PBE0-D3(BJ)": -0.96, "r²SCAN-D4": -0.79, "B2GP-PLYP-D3(BJ)": -1.0, "CCSD(T)": -0.76}, {"member": "e⁻ + TeO2Cl2 → TeO2Cl⁻ + Cl (X = Cl)", "ωB97M-V": -2.26, "PBE0-D3(BJ)": -2.12, "r²SCAN-D4": -2.09, "B2GP-PLYP-D3(BJ)": -2.31, "CCSD(T)": -2.18}, {"member": "e⁻ + TeO2Br2 → TeO2Br⁻ + Br (X = Br)", "ωB97M-V": -2.83, "PBE0-D3(BJ)": -2.58, "r²SCAN-D4": -2.55, "B2GP-PLYP-D3(BJ)": -2.75, "CCSD(T)": -2.7}, {"member": "e⁻ + TeO2(OH)2 → TeO2(OH)⁻ + OH (X = OH, hydroxo)", "ωB97M-V": -1.3, "PBE0-D3(BJ)": -1.25, "r²SCAN-D4": -1.22, "B2GP-PLYP-D3(BJ)": -1.3, "CCSD(T)": -1.13}], "agreement": {"margin": 0.05, "all methods": {"on_each_member's_sign": {"agree": 4, "disagree": 0}, "on_each_pair's_order": {"agree": 6, "disagree": 0}}, "PBE0-D3(BJ) against ωB97M-V": {"on_each_member's_sign": {"agree": 4, "disagree": 0}, "on_each_pair's_order": {"agree": 6, "disagree": 0}, "mean_difference": 0.117, "mean_absolute_difference_as_percent_of_the_mean_size": 6.4, "mean_absolute_difference_in_changes_between_members_as_percent_of_their_mean_size": 11.6}, "r²SCAN-D4 against ωB97M-V": {"on_each_member's_sign": {"agree": 4, "disagree": 0}, "on_each_pair's_order": {"agree": 6, "disagree": 0}, "mean_difference": 0.183, "mean_absolute_difference_as_percent_of_the_mean_size": 9.9, "mean_absolute_difference_in_changes_between_members_as_percent_of_their_mean_size": 9.7}, "B2GP-PLYP-D3(BJ) against ωB97M-V": {"on_each_member's_sign": {"agree": 4, "disagree": 0}, "on_each_pair's_order": {"agree": 6, "disagree": 0}, "mean_difference": 0.005, "mean_absolute_difference_as_percent_of_the_mean_size": 1.9, "mean_absolute_difference_in_changes_between_members_as_percent_of_their_mean_size": 6.2}, "CCSD(T) against ωB97M-V": {"on_each_member's_sign": {"agree": 4, "disagree": 0}, "on_each_pair's_order": {"agree": 6, "disagree": 0}, "mean_difference": 0.152, "mean_absolute_difference_as_percent_of_the_mean_size": 8.3, "mean_absolute_difference_in_changes_between_members_as_percent_of_their_mean_size": 7.6}}}]}